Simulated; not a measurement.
{"step": "Hf(MeCp)* + H* → Hf* + MeCpH*", "abbreviations": {"MeCpH": "1-methylcyclopentadiene, C6H8", "MeCp": "methylcyclopentadienyl, C6H7"}, "face": "HfN(100)", "about": "Part of a network of reactions for the thermal atomic layer deposition of HfN on itself. The slab was cut from the crystal at rev-vdW-DF2's lattice (a = 4.529 Å), and is 6.9 Å thick, with its lowest 50% of atoms held and Hf and N outermost. In rev-vdW-DF2 it had the lowest surface energy of 6 endings with the film's own formula, of 6 low-index faces that aren't polar, each in its smallest cell. In rev-vdW-DF2's tests of this slab with Cl, CO and an adatom, a finer k-mesh than the energies' moved an energy of adsorption by up to 0.02 eV (1.1%), a wider cell (where the site was the same) by 0.01 eV (0.6%), and more held layers by 0.07 eV (3.0%), where the percentages are of those energies' mean size. Its low work function can bring the program's warning of density in the vacuum, but 7.5 Å more vacuum moved the energies of NH₃, NH₂ and Br by at most 0.001 eV (0.1% of their binding). Vibrations are taken on a rigid slab, so by the reduced mass the stretch of a bond to one of its N, other than H's, can be a quarter or more too low.", "method": "Plane-wave PAW DFT in our DFT code. rev-vdW-DF2 made the structures and vibrations, from starts that learned potentials proposed, and r²SCAN+rVV10, optB88-vdW and RPBE are single points on those structures. optB88-vdW is close kin to rev-vdW-DF2, so their agreement shows little, and RPBE has no dispersion, so it binds large fragments too weakly. A star marks what is adsorbed. Each fragment is alone in its cell on a clean face, where a film that grows is crowded and rough. Energies are electronic, with no zero-point energy unless they say so. The slab is Hf40N40, with its lowest 40 atoms held, in a cell of 1.03 nm² by 25 Å, with a dipole correction. Its k-mesh is 2×2 shifted for structures and 3×3 for energies, which are extrapolated from a Gaussian smearing of 0.2 eV. Each energy had a search for lower electronic states. rev-vdW-DF2's also tested for a magnet, and the other methods have spin only where it found one. Wavenumbers are with the slab held still, so by the reduced mass the stretch of a bond to one of its atoms is too low, by up to about half where that atom is much the lighter. Reactants and products are each at their lowest found, and apart, from runs that aren't among those timed here. Atoms count as bonded within 1.22 times the sum of their covalent radii plus 0.1 Å, and hollows of different stacking aren't told apart.", "search": "The learned potential PET-MAD began 64 scans, and refined the lowest. Another learned potential climbed from 32 copies of the lowest tops. DFT tried 3 of the lowest paths, and a lower one may exist. Moves between sites and conformers are taken to be faster than the step. One calculator jumped between all these structures, which is the likely cause of any warning on its trajectory's energy.", "known_errors": ["Against 15 barriers of small molecules on Ru, Rh, Ir and NiAl, derived from measurements (three are those of functionals that match molecular beams, one of them RPBE), the mean absolute error was 0.41 eV (46% of the mean size) in rev-vdW-DF2, 0.50 (55%) in r²SCAN+rVV10, 0.35 (39%) in optB88-vdW and 0.16 (18%) in RPBE. On average rev-vdW-DF2 put the 7 from the gas 0.56 eV (77%) too low, the 5 splittings on the surface 0.29 eV (31%) too low and the 3 recombinations 0.28 eV (22%) too high. In rev-vdW-DF2, 29 differences between them of over 0.2 eV (0.87 on average) were 58% off, and 86% had the right sign. So rev-vdW-DF2 missed our pass mark (0.2 eV and 25%, with differences under 50% off and 85% right in sign). RPBE met it. Trends between faces are barely tested. No measured case had a halogen, a precursor or a large ligand, or was on Mo or a silicide.", "In all 26 whole reactions that were checked against tabulated enthalpies (of metal halides, carbonyls and RuO₄), all four methods put the way from the gaseous precursor to the film too far uphill, by a mean 1.6 to 1.9 eV a molecule (47% to 57% of the mean size). Their spread doesn't show this error, and how it's shared among the steps is unknown.", "A random 162 steps were searched again on PET-MAD alone, about three times as hard and from another seed. In rev-vdW-DF2 its top was over 0.1 eV lower (about 14% of a typical barrier) in 24, and that much higher in 11. Only 10 of the lower ones were converged saddles that lead to the products, and those were at most 0.5 eV lower.", "As a test of the program alone, VASP made r²SCAN+rVV10 single points on the same structures for 1099 steps of smaller fragments without spin. Its barriers differed from our DFT code's by a mean 0.004 eV (0.6% of their mean size), and by at most 0.03."], "outcome": "On the lowest proposed path DFT couldn't converge this step's saddle, so the barrier is only an estimate, which may be too high or too low. The top is no stationary point: DFT relaxed it with its reacting coordinates held where PET-MAD's path was highest, and with springs on any other bond within the adsorbate that was about to part. ", "reaction_energy_eV": {"rev-vdW-DF2": 1.79, "r²SCAN+rVV10": 1.83, "optB88-vdW": 1.71, "RPBE": 2.47, "range": "0.76 eV, 39% of their mean size (0.12 eV without RPBE)", "signs": "agree"}, "in_rev-vdW-DF2": {"apart": {"Hf(MeCp)*": "Hf to 4 Hf and 1 N", "H*": "H to 1 Hf", "Hf*": "Hf to 4 Hf and 1 N", "MeCpH*": "C to 1 Hf (×4); H to 1 Hf"}, "at_the_top": {"bonds_to_the_slab_Å": {"Hf1–N(s)": [2.13], "Hf1–Hf(s)": [3.1, 3.13, 3.15, 3.19]}, "own_bonds_Å": {"Hf1–C6": 2.46, "C2–C6": 1.5, "Hf1–C7": 2.5, "C6–C7": 1.42, "Hf1–C9": 2.51, "C7–C9": 1.42, "Hf1–C11": 2.5, "C9–C11": 1.42, "Hf1–C13": 2.47, "C6–C13": 1.43, "C11–C13": 1.43}, "bader_charge_e": 0.12, "bader_charges_e": {"Hf1": 0.92, "C2": 0.03, "C6": -0.14, "C7": -0.16, "C9": -0.16, "C11": -0.17, "C13": -0.18}, "work_function_eV": {"clean": 2.87, "with_it": 4.06}, "d_band_centre_of_the_bonded_atoms_when_clean_eV": 1.44, "moment_of_the_cell_μB": 0.47, "largest_move_of_a_slab_atom_Å": 0.1, "wavenumbers_cm-1": "271i 101i 35 42 51 76 85 125 150 170 267 274 320 336 443 591 602 623 738 756 790 835 847 915 963 1003 1022 1037 1054 1219 1224 1339 1353 1372 1390 1422 1439 1468 2912 2960 2979 3120 3125 3134 3145"}}, "run_times": ["a search for a fragment's poses with the learned potential PET-MAD (94 atoms): 425 s on 16 vCPUs (AMD EPYC).", "a search for a step's saddles with the learned potential PET-MAD (95 atoms): 2,526 s on 16 vCPUs (AMD EPYC).", "rev-vdW-DF2 search for a saddle and its ends in our DFT code, with the learned potential PET-MAD choosing the steps (95 atoms): 26,188 s on 16 vCPUs (Intel Xeon).", "rev-vdW-DF2 relaxation of a slab in our DFT code (80 atoms): 41 s on 16 vCPUs (AMD EPYC).", "rev-vdW-DF2 single point on a slab in our DFT code, with a search for lower electronic states, 3 runs (80 to 95 atoms): 50 to 996 s each on 16 vCPUs (AMD EPYC, Intel Xeon).", "r²SCAN+rVV10 single point on a slab in our DFT code, with a search for lower electronic states, 2 runs (80 to 95 atoms): 185 to 1,054 s each on 16 vCPUs (AMD EPYC).", "optB88-vdW single point on a slab in our DFT code, with a search for lower electronic states, 2 runs (80 to 95 atoms): 68 to 745 s each on 16 vCPUs (AMD EPYC).", "RPBE single point on a slab in our DFT code, with a search for lower electronic states, 2 runs (80 to 95 atoms): 60 to 903 s each on 16 vCPUs (AMD EPYC, Intel Xeon).", "searches for saddles and their ends with a learned potential, and not DFT (95 atoms): 9 s on one shared H100.", "rev-vdW-DF2 force constants of an adsorbate by finite differences in our DFT code, 3 runs (95 atoms): 914 to 1,316 s each on 16 vCPUs (AMD EPYC, Intel Xeon)."]}